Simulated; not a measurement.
{"formula": "K4MgBr6", "space_group": "R-3c", "property": "Bader charges", "method": {"name": "r²SCAN+rVV10, with Bader's analysis of the density", "program": "our DFT code", "known_error": "In our tests on over 100 crystals, our DFT code's and VASP's mean charges of an element differed by 0.01 e in the median, and by about 0.3 e at most, in perchlorates, where our DFT code's match a calculation with all the electrons."}, "notes": ["A Bader charge is not an oxidation state: in a salt it's usually smaller, and in an alloy it also counts how the atoms share the space.", "Our own script averages the atoms' charges, and gives any maximum of the density on a bond between two like atoms of a non-metal or metalloid to those atoms.", "The remaining notes are on the crystal's structure and ground state.", "The gap of a halide in r²SCAN+rVV10 is typically 25 to 35% too narrow, by our tests."], "structure": {"cell": {"a": 12.495, "c": 15.454}, "sites": [["K", "6a", 0, 0, 0.25], ["K", "18e", 0.3777, 0, 0.25], ["Mg", "6b", 0, 0, 0], ["Br", "36f", 0.032, 0.1904, 0.3992]], "relaxed_in": "r²SCAN+rVV10", "starting_structure": "a calculated one from the Alexandria database"}, "values": {"mean_charges_e": {"K": 0.85, "Mg": 1.71, "Br": -0.85}, "mean_basin_volumes_Å3": {"K": 21.6, "Mg": 6.0, "Br": 41.3}}, "ground_state": {"method": "r²SCAN+rVV10", "program": "our DFT code", "energy_above_hull_meV_per_atom": 0, "magnetic_order": "none"}, "notes_on_the_results": {"notes": ["The basins leave out 2% of the cell, where the density is under 0.001 electrons per bohr³."]}, "run_times": {"this_property": ["Our DFT code, r²SCAN+rVV10 single point with Bader charges (22 atoms, 54 k-points): 7 s on 16 vCPUs (AMD EPYC)."]}}